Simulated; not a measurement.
{"formula": "LaCeVN4", "space_group": "Cmcm", "property": "Bader charges", "method": {"name": "r²SCAN, with Bader's analysis of the density", "program": "our DFT code", "known_error": "In our tests on over 100 crystals, our DFT code's and VASP's mean charges of an element differed by 0.01 e in the median, and by about 0.3 e at most, in perchlorates, where our DFT code's match a calculation with all the electrons."}, "notes": ["Sites are numbered by element in the order of the structure's list, and are given only where an element's atoms differ by 0.05 e or more.", "A Bader charge is not an oxidation state: in a salt it's usually smaller, and in an alloy it also counts how the atoms share the space.", "Our own script averages the atoms' charges, and gives any maximum of the density on a bond between two like atoms of a non-metal or metalloid to those atoms.", "Electrons between the atoms, as in an electride, count as an atom's unless the density has a maximum there.", "The remaining notes are on the crystal's structure and ground state.", "r²SCAN leaves the 4f electron of trivalent Ce at the Fermi level, which can make an insulator a metal. A partly filled 4f shell has several states in r²SCAN, and a calculation can end in one that is up to 0.1 eV per atom above the lowest."], "caution": "The crystal's structure or ground state is in some doubt; see the notes after the results.", "structure": {"cell": {"a": 5.384, "b": 12.757, "c": 5.418}, "sites": [["La", "4c", 0, 0.1103, 0.25], ["Ce", "4c", 0, 0.3948, 0.25], ["V", "4c", 0, 0.7701, 0.25], ["N", "4c", 0, 0.5607, 0.25], ["N", "4c", 0, 0.91, 0.25], ["N", "8d", 0.25, 0.25, 0]], "relaxed_in": "r²SCAN", "starting_structure": "a calculated one from the Alexandria database"}, "values": {"mean_charges_e": {"La": 1.94, "Ce": 2.03, "V": 1.99, "N": -1.49}, "charges_of_unlike_sites_e": {"N1": -1.53, "N2": -1.48, "N3": -1.47}, "mean_basin_volumes_Å3": {"La": 17.8, "Ce": 16.6, "V": 6.8, "N": 12.9}}, "ground_state": {"method": "r²SCAN", "program": "our DFT code", "energy_above_hull_meV_per_atom": 35, "magnetic_order": "none"}, "notes_on_the_results": {"notes": ["The remaining notes are on the crystal's structure and ground state.", "The ground state's bands, in r²SCAN, touch or overlap only slightly, and that functional can close a real gap."]}, "run_times": {"this_property": ["Our DFT code, r²SCAN single point with Bader charges (14 atoms, 480 k-points): 12 s on 16 vCPUs (AMD EPYC)."]}}